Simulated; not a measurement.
{"layers_of": "CH", "formula": "CH", "series": "Only the coverage changes.", "face": "θ-CuAl₂(101)", "about": "Part of a network of reactions for the thermal atomic layer deposition of CuAl2 on itself. The slab was cut from the crystal at rev-vdW-DF2's lattice (a = 6.044, c = 4.870 Å), and is 6.3 Å thick, with its lowest 42% of atoms held and Al and Cu outermost. In rev-vdW-DF2 its surface energy is 20% above that of the lowest face that was tried, (001), at chemical potentials midway between those of the film's equilibria with its two neighbouring solids. In rev-vdW-DF2's tests of this slab with Cl, CO and an adatom, a finer k-mesh than the energies' moved an energy of adsorption by up to 0.03 eV (2.5%), a wider cell (where the site was the same) by 0.01 eV (1.1%), and more held layers by 0.11 eV (10.4%), where the percentages are of those energies' mean size. By rev-vdW-DF2's static energies this ending would take up more Al even at the film's Al-poor limit, so a lone fragment here binds to a face that would probably be partly covered. The film is taken to be this form of the crystal, though it may grow in another, or be amorphous.", "method": "Plane-wave PAW DFT in our DFT code. rev-vdW-DF2 made the structures and vibrations, from starts that learned potentials proposed, and r²SCAN+rVV10, optB88-vdW and RPBE are single points on those structures. optB88-vdW is close kin to rev-vdW-DF2, so their agreement shows little. RPBE has no dispersion, so it binds large fragments too weakly, to the slab and to each other. A star marks what is adsorbed. Energies are electronic, with no zero-point energy unless they say so. PET-MAD ran with D3 dispersion. The slab is Al48Cu24, with its lowest 30 atoms held, in a cell of 1.41 nm² by 22.5 Å, with a dipole correction. Its k-mesh is 2×2 shifted for structures and 3×3 shifted for energies, which are extrapolated from a Gaussian smearing of 0.2 eV. Each energy had a search for lower electronic states. rev-vdW-DF2's also tested for a magnet, and the other methods have spin only where it found one. Each layer is the lowest that was found with every copy whole and touching the slab, and with no atom of the slab over about 1.8 Å from its site. It has to repeat with the cell, so an order that doesn't fit is missed. Copies may not come within bonding distance, of about 1.25 single bonds, except by metal, Si or B atoms, or as bare P. Nothing here tests a layer against breaking up, or against a compound of the film.", "known_errors": ["Against 9 binding energies of H, O and small molecules on Ru, Rh and Ir, derived from measurements, the mean absolute error was 0.33 eV (29% of the mean size) in rev-vdW-DF2, 0.49 (43%) in r²SCAN+rVV10, 0.33 (29%) in optB88-vdW and 0.29 (25%) in RPBE. In rev-vdW-DF2, all of them were too strong. RPBE's error is mostly that of NH₃ and two alkanes, which it binds too weakly or not at all. In rev-vdW-DF2, 7 differences between them of over 0.2 eV (0.61 on average) were 25% off, and 100% had the right sign. So rev-vdW-DF2 missed our pass mark (0.2 eV and 25%, with differences under 50% off and 85% right in sign). Trends between faces are barely tested. No measured case had a halogen, a precursor or a large ligand, or was on Mo or a compound.", "Against the 7 densest layers seen in vacuum on Ru and Rh, the mean absolute error was 0.10 of a layer (17% of the mean size) in rev-vdW-DF2, 0.14 (23%) in r²SCAN+rVV10, 0.10 (17%) in optB88-vdW and 0.08 (14%) in RPBE. Ours end where one more molecule binds by under 30 kT, partly at assumed temperatures, and Cl's and Br's were 56% and 31% too dense in rev-vdW-DF2, though slow sticking may limit the measured ones. Against 2 measured falls of binding with coverage on Ru, the mean absolute error was 0.18 eV (41% of the mean size) in rev-vdW-DF2, 0.15 (34%) in r²SCAN+rVV10, 0.18 (40%) in optB88-vdW and 0.07 (16%) in RPBE. So rev-vdW-DF2 met our pass mark (20% in the layers, and 0.2 eV and 50% in the falls). No measured case was of a large ligand, or on Mo or a compound.", "For 42 random fragments and faces, a search twice as long from another seed differed by 0.010 eV a copy on average over 216 counts (4% of their mean change with coverage), and 0.24 at worst, where no atom of the slab had moved by over 0.8 Å. Where one had, it was 0.037 eV a copy on average over 69 counts (11% of their mean change with coverage), and 0.23 at worst.", "In 54 random cases with no spin in the narrower cells, VASP's r²SCAN+rVV10 gave the changes in a copy's mean energy with coverage within 0.011 eV of this program's on average (2.4% of their mean size), and 0.05 eV at worst."], "search": "At each count the learned potential PET-MAD began 64 to 96 relaxations, of ordered and random arrangements and of changes to the lowest. Another learned potential also ranked the lowest, with short anneals. DFT relaxed up to 5 of each count, and a lower one may exist.", "reaction": "CH4(g) → CH* + 1.5 H2(g)", "how_to_read": "A further copy's energy is the mean for those added since the row before. Structures have z from the clean slab's highest atom. Distances between copies leave out H. Only the last listed copy vibrates, with everything else still, and it needn't be a typical one.", "clean_face_in_rev-vdW-DF2": {"sides_Å": [[12.09, 0.0], [-3.02, 11.64]], "repeats_of_its_smallest_cell": 6, "work_function_eV": 4.6, "highest_atoms_Å": "Cu -0.02 5.92 -2.20; Cu 6.03 5.92 -2.20; Cu 3.01 2.04 -2.20; Cu 9.05 2.04 -2.20; Cu 9.05 9.81 -2.20; Cu 3.01 9.81 -2.20; Al 10.03 4.37 -1.84; Al 3.99 4.37 -1.84; Al 0.96 0.49 -1.84; Al 7.01 0.49 -1.84; Al 7.01 8.26 -1.84; Al 0.96 8.26 -1.84; Al 2.02 5.88 -0.70; Al 8.06 5.88 -0.70; Al 5.04 2.00 -0.70; Al 11.09 1.99 -0.70; Al -1.00 9.76 -0.70; Al 5.04 9.76 -0.70; Cu 0.02 4.31 -0.32; Cu 6.06 4.31 -0.31; Cu 3.04 0.43 -0.31; Cu 9.08 0.42 -0.32; Cu 9.08 8.19 -0.32; Cu 3.04 8.19 -0.32; Al 4.68 6.40 0.00; Al -1.36 6.40 0.00; Al 7.71 2.52 0.00; Al 1.66 2.52 0.00; Al 1.66 10.29 0.00; Al 7.71 10.28 0.00"}, "layers": [{"copies": 1, "per_nm²": 0.7, "each_further_copy_eV": {"rev-vdW-DF2": 1.64, "r²SCAN+rVV10": 1.73, "optB88-vdW": 1.58, "RPBE": 2.06, "range": "0.48 eV, 27% of their mean size (0.15 eV without RPBE)", "signs": "agree"}, "in_rev-vdW-DF2": {"copies_by_their_bonds": {"C to 3 Al and 1 Cu": 1}, "bonds_to_the_slab_Å": {"C–Al": "1.96 to 2.09", "C–Cu": "2.28"}, "mean_bader_charge_e": -1.97, "work_function_eV": 4.53, "largest_move_of_a_slab_atom_Å": 0.5, "the_last_copy's_wavenumbers_cm-1": "339 376 607 732 806 2898", "structure_Å": "C 8.43 4.46 0.06; H 8.85 4.59 1.07"}}, {"copies": 3, "per_nm²": 2.1, "each_further_copy_eV": {"rev-vdW-DF2": 1.55, "r²SCAN+rVV10": 1.61, "optB88-vdW": 1.47, "RPBE": 1.93, "range": "0.46 eV, 28% of their mean size (0.14 eV without RPBE)", "signs": "agree"}, "mean_of_all_copies_eV": {"rev-vdW-DF2": 1.58, "r²SCAN+rVV10": 1.65, "optB88-vdW": 1.51, "RPBE": 1.97}, "in_rev-vdW-DF2": {"copies_by_their_bonds": {"C to 4 Al": 1, "C to 3 Al and 1 Cu": 1, "C to 2 Al and 1 Cu": 1}, "bonds_to_the_slab_Å": {"C–Al": "1.96 to 2.13", "C–Cu": "1.97 to 2.26"}, "to_the_nearest_other_copy_Å": "3.58 to 3.96", "mean_bader_charge_e": -1.93, "work_function_eV": 4.35, "largest_move_of_a_slab_atom_Å": 0.67, "the_last_copy_is_bonded": "C to 2 Al and 1 Cu", "the_last_copy's_wavenumbers_cm-1": "381 495 546 633 745 3003", "structure_Å": "C 0.15 8.76 0.03; H 0.50 8.50 1.06; C 5.23 0.50 0.17; H 5.67 0.58 1.18; C 9.36 6.77 0.77; H 9.18 6.82 1.86"}}, {"copies": 6, "per_nm²": 4.3, "mean_of_all_copies_eV": {"rev-vdW-DF2": 1.58, "r²SCAN+rVV10": 1.67, "optB88-vdW": 1.5, "RPBE": 2.01}, "in_rev-vdW-DF2": {"copies_by_their_bonds": {"C to 3 Al and 1 Cu": 2, "C to 2 Al and 1 Cu": 2, "C to 4 Al": 2}, "bonds_to_the_slab_Å": {"C–Al": "1.95 to 2.13", "C–Cu": "2.01 to 2.15"}, "to_the_nearest_other_copy_Å": "3.24 to 3.95", "mean_bader_charge_e": -1.95, "work_function_eV": 4.25, "largest_move_of_a_slab_atom_Å": 0.9, "the_last_copy_is_bonded": "C to 4 Al", "the_last_copy's_wavenumbers_cm-1": "365 466 497 687 712 2868", "structure_Å": "C 8.60 4.49 -0.05; H 9.04 4.76 0.93; C 4.58 0.47 0.84; H 4.52 0.52 1.93; C 0.07 5.85 1.02; H -0.09 5.48 2.04; C 5.21 8.29 0.16; H 5.68 8.38 1.16; C 0.20 8.93 0.03; H 0.48 8.62 1.05; C 3.37 4.84 0.11; H 3.76 4.45 1.07"}}, {"copies": 9, "per_nm²": 6.4, "mean_of_all_copies_eV": {"rev-vdW-DF2": 1.58, "r²SCAN+rVV10": 1.66, "optB88-vdW": 1.5, "RPBE": 2.0}, "in_rev-vdW-DF2": {"copies_by_their_bonds": {"C to 2 Al and 1 Cu": 4, "C to 4 Al": 3, "C to 3 Al and 1 Cu": 2}, "bonds_to_the_slab_Å": {"C–Al": "1.90 to 2.22", "C–Cu": "1.99 to 2.24"}, "to_the_nearest_other_copy_Å": "3.17 to 3.85", "mean_bader_charge_e": -1.94, "work_function_eV": 4.23, "largest_move_of_a_slab_atom_Å": 1.59, "the_last_copy_is_bonded": "C to 4 Al", "the_last_copy's_wavenumbers_cm-1": "370 539 606 749 784 2844", "structure_Å": "C 4.48 0.01 1.13; H 4.10 -0.07 2.15; C 3.91 4.87 0.06; H 3.76 4.16 0.89; C 5.56 8.39 0.02; H 6.01 8.63 1.00; C 9.61 4.25 -0.08; H 10.05 4.83 0.75; C 0.09 1.08 -0.03; H 0.41 0.86 1.01; C 0.55 5.78 1.03; H 0.47 5.37 2.04; C 6.53 2.99 1.13; H 6.38 3.41 2.14; C 9.06 9.64 1.02; H 8.97 9.33 2.07; C 0.22 8.76 -0.02; H 0.58 8.48 1.00"}}, {"copies": 12, "per_nm²": 8.5, "mean_of_all_copies_eV": {"rev-vdW-DF2": 1.6, "r²SCAN+rVV10": 1.68, "optB88-vdW": 1.51, "RPBE": 2.02}, "in_rev-vdW-DF2": {"copies_by_their_bonds": {"C to 2 Al and 1 Cu": 5, "C to 4 Al": 4, "C to 3 Al and 1 Cu": 3}, "bonds_to_the_slab_Å": {"C–Al": "1.91 to 2.31", "C–Cu": "1.96 to 2.17"}, "to_the_nearest_other_copy_Å": "2.96 to 3.40", "mean_bader_charge_e": -1.92, "work_function_eV": 4.11, "largest_move_of_a_slab_atom_Å": 1.67, "the_last_copy_is_bonded": "C to 3 Al and 1 Cu", "the_last_copy's_wavenumbers_cm-1": "345 412 631 752 843 2787", "structure_Å": "C 3.87 1.55 1.00; H 3.94 1.11 2.01; C 0.42 -0.11 0.25; H 1.07 0.12 1.13; C -2.37 7.80 0.79; H -2.55 7.93 1.88; C 6.65 0.16 -0.10; H 6.92 0.64 0.87; C 3.39 9.16 1.22; H 3.38 8.56 2.14; C 0.70 3.06 1.09; H 0.61 3.64 2.02; C 3.35 4.72 -0.04; H 3.61 4.67 1.05; C 6.63 9.06 0.12; H 6.49 8.40 1.00; C 9.59 1.56 1.13; H 9.21 1.20 2.10; C 6.38 5.66 1.16; H 6.25 5.24 2.17; C 9.57 4.76 0.09; H 10.18 4.40 0.95; C 0.25 9.68 -0.05; H 0.34 9.17 0.94"}}, {"copies": 13, "per_nm²": 9.2, "mean_of_all_copies_eV": {"rev-vdW-DF2": 1.62, "r²SCAN+rVV10": 1.68, "optB88-vdW": 1.53, "RPBE": 2.01}, "in_rev-vdW-DF2": {"copies_by_their_bonds": {"C to 3 Al and 1 Cu": 5, "C to 2 Al and 1 Cu": 5, "C to 4 Al": 2, "C to 3 Al and 2 Cu": 1}, "bonds_to_the_slab_Å": {"C–Al": "1.89 to 2.18", "C–Cu": "1.99 to 2.33"}, "to_the_nearest_other_copy_Å": "2.97 to 3.51", "mean_bader_charge_e": -1.9, "work_function_eV": 3.94, "largest_move_of_a_slab_atom_Å": 1.69, "the_last_copy_is_bonded": "C to 3 Al and 2 Cu", "the_last_copy's_wavenumbers_cm-1": "325 468 564 760 839 2799", "structure_Å": "C 0.47 10.85 0.78; H 0.14 11.25 1.76; C 9.69 8.53 0.96; H 9.42 8.23 1.99; C 0.29 7.58 -0.31; H 1.05 7.34 0.45; C 6.47 0.09 0.00; H 6.80 0.82 0.78; C 0.99 3.19 1.22; H 1.26 3.69 2.15; C 9.72 5.03 0.16; H 10.25 4.66 1.07; C 3.55 6.20 0.50; H 3.06 6.15 1.48; C 6.81 10.73 0.90; H 6.81 10.96 1.99; C 9.61 2.05 1.41; H 9.29 1.45 2.27; C 4.27 2.66 0.09; H 4.36 3.15 1.08; C 6.83 4.40 1.11; H 6.56 4.02 2.11; C 3.76 9.04 1.34; H 3.92 8.37 2.19; C 6.69 7.04 -0.49; H 6.11 7.69 0.22"}}], "denser_layers": "With 14 copies PET-MAD's relaxations left no such layer: two copies came within bonding distance (19 starts); one of the slab's atoms left its site (13 starts). DFT didn't try that count. So the last row is where the search ended, and a real layer may saturate before or after it.", "whether_the_methods_agree_on_further_copies": {"margin_eV": 0.05, "on_each_member's_sign": {"agree": 2, "disagree": 0}, "on_each_pair's_order": {"agree": 1, "disagree": 0}}, "doubts": ["Some of these results are doubtful; see the notes after them."], "notes_on_the_results": {"doubts": ["With 6, 9, 12, 13 in the cell, atoms of the slab move by up to 1.7 Å, which the listed structures don't show. So those energies include a lifting of atoms or a rebuilding of the face, which wasn't searched for itself. They can lie several eV a cell above the lowest, so no further copy's energy is listed between such a row and the next."]}, "run_times": ["a search for a fragment's layers with the learned potential PET-MAD (108 atoms): 2,570 s on 16 vCPUs (Intel Xeon).", "anneals by molecular dynamics, and relaxations with a learned potential, and not DFT, 6 runs (74 to 98 atoms): 79 to 133 s each on one shared H100.", "relaxations with a learned potential, and not DFT, 6 runs (74 to 98 atoms): 1 to 4 s each on one shared H100.", "rev-vdW-DF2 relaxation of a slab in our DFT code, 27 runs (72 to 98 atoms): 46 to 404 s each on 16 vCPUs (AMD EPYC, Intel Xeon).", "rev-vdW-DF2 single point on a slab in our DFT code, with a search for lower electronic states, 8 runs (72 to 98 atoms): 18 to 612 s each on 16 vCPUs (AMD EPYC, Intel Xeon).", "r²SCAN+rVV10 single point on a slab in our DFT code, with a search for lower electronic states, 7 runs (72 to 98 atoms): 120 to 171 s each on 16 vCPUs (AMD EPYC, Intel Xeon).", "optB88-vdW single point on a slab in our DFT code, with a search for lower electronic states, 7 runs (72 to 98 atoms): 28 to 152 s each on 16 vCPUs (AMD EPYC, Intel Xeon).", "RPBE single point on a slab in our DFT code, with a search for lower electronic states, 7 runs (72 to 98 atoms): 21 to 60 s each on 16 vCPUs (AMD EPYC, Intel Xeon).", "rev-vdW-DF2 force constants of an adsorbate by finite differences in our DFT code, 6 runs (74 to 98 atoms): 149 to 327 s each on 16 vCPUs (AMD EPYC)."]}